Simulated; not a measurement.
{"formula": "Pb3Po2Br2", "space_group": "C2/m", "property": "band gap", "method": {"name": "HSE06, without phonons or spin–orbit coupling, but for the values that name the coupling", "program": "dft", "known_error": "In our tests on ten halides of Tl or Pb, HSE06 without spin–orbit coupling missed the measured gap by 0.3 eV on average, either way."}, "notes": ["HSE06's band edges were sought on its k-mesh, at points where the ground state's bands lie at or near their edges, and where its own levels pointed to a narrower gap. So a place that symmetry doesn't fix is usually taken from those bands, and is only rough.", "The change that spin–orbit coupling makes to the gap is from HSE06 made self-consistent with it.", "In our tests on five halides of Tl or Pb, HSE06's gap with the coupling was 0.4 to 1.0 eV narrower than the measured one.", "Coordinates of k are in the reciprocal axes of the conventional cell.", "The remaining notes are on the crystal's structure and ground state.", "Nearly all the compounds of Po from which the hull is built are copies of like elements' compounds, so a missing competing phase is likelier than usual."], "caution": "Some of these results are doubtful; see the notes after them.", "values": {"band_gap_eV": 1.13, "gap_type": "indirect", "valence_top_at": "zone-boundary point k = (1, 0, −0.5)", "conduction_bottom_at": "near k = (0.88, 0, 0.18)", "least_direct_gap_eV": 1.21, "least_direct_gap_at": "near k = (0.9, 0, 0.24)", "band_gap_with_spin_orbit_eV": 0.07, "least_direct_gap_with_spin_orbit_eV": 0.16}, "structure": {"cell": {"a": 15.042, "b": 4.621, "c": 7.555, "beta": 101.52}, "sites": [["Pb", "2a", 0, 0, 0], ["Pb", "4i", 0.2599, 0, 0.7729], ["Po", "4i", 0.3831, 0, 0.1674], ["Br", "4i", 0.126, 0, 0.3649]], "relaxed_in": "r²SCAN+rVV10", "starting_structure": "a guess, made by putting other elements into another crystal's structure, with its cell estimated from like compounds, by learned potentials and a fit to DFT's volumes"}, "ground_state": {"method": "r²SCAN+rVV10", "program": "dft", "energy_above_hull_meV_per_atom": 47, "band_gap_eV": 0.95, "band_gap_with_spin_orbit_eV": 0.0, "magnetic_order": "none"}, "notes_on_the_results": {"notes": ["At their nearest, the two edges' k-points lie 0.28 Å⁻¹ apart.", "In so narrow a gap the coupling may have inverted the bands, which this calculation doesn't check."]}, "run_times": {"this_property": ["HSE06 single point with band energies, 3 runs (7 atoms): from 21 s (25 k-points, bands at 8 k-points) to 36 s (72 k-points, bands at 6 k-points) on 16 vCPUs (Intel Xeon), summing to 87 s.", "HSE06+SOC single point with band energies, 5 runs (7 atoms, 36 k-points): from 42 min (bands at 3 k-points) to 2.2 h (bands at 11 k-points) on 16 vCPUs, summing to 7.0 h.", "Together these used 112 vCPU-hours."]}}